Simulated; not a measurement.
{"formula": "YMg2Si2", "space_group": "P4/mmm", "property": "optical response and colour of a metal", "method": {"name": "r²SCAN", "program": "dft", "known_error": "In our tests on 21 metals, its reflectance near 633 nm missed the measured one by 4 percentage points in the median, but by 19 to 28 in copper, TiN and AuAl₂, and in an earlier test by 38 in VN."}, "notes": ["The spectrum is that of independent particles, without local fields or spin–orbit coupling. The free electrons' damping isn't calculated, but taken as 0.1 eV. The transitions between bands are smeared by 0.1 eV, and their lifetimes, which would smooth peaks and dips, are left out.", "A reflectance is a flat surface's at normal incidence, and the colour is that of its mirror reflection in daylight. They and ε are means over polarisations. The film is free-standing and has that mean ε, and the sunlight is AM1.5G. The sphere is far smaller than the wavelength, and a value for a range is a mean over photon energy.", "The lowest plasmon is taken as the first energy at which ε₁ rises through zero with an ε₂ under 2, or under 5 if that zero is sharp. The strongest peak of energy loss can lie far higher. Over 8 eV ε₁ often grazes zero, so the plasmon can be many eV wide, and another zero could have counted. Its energy hasn't been tested against measurement."], "structure": {"cell": {"a": 4.173, "c": 5.784}, "sites": [["Y", "1a", 0, 0, 0], ["Mg", "2e", 0, 0.5, 0.5], ["Si", "2h", 0.5, 0.5, 0.1972]], "relaxed_in": "r²SCAN", "starting_structure": "a guess, made by putting other elements into another crystal's structure, and relaxing or resizing it with learned potentials"}, "values": {"unscreened_plasma_energy_of_free_electrons_eV": 4.22, "least_unscreened_plasma_energy_over_polarisations_eV": 3.22, "polarisation_of_plasmon_and_onset": "across c", "lowest_plasmon_eV": 14.58, "interband_onset_eV": null, "reflectance_percent": {"450 nm": 53, "550 nm": 50, "633 nm": 47, "650 nm": 47}, "permittivity_at_633_nm": {"ε1": 7.8, "ε2": 18}, "interband_ε2": {"0.5 eV": 36, "0.75 eV": 26, "1 eV": 22, "1.25 eV": 16, "1.5 eV": 15, "2 eV": 19, "3 eV": 17, "5 eV": 9.0}, "colour_CIELAB": {"L*": 76, "a*": 0, "b*": -3, "C*": 3}, "sunlight_absorbed_by_an_opaque_piece_percent": 47, "daylight_through_a_10_nm_film_percent": 23, "width_of_hyperbolic_range_eV": 0.0, "absorption_of_a_small_sphere_in_water_um2_per_um3": {"400 to 700 nm": 13, "700 to 1350 nm": 7.3}, "mean_interband_ε2_from_800_to_2500_nm": 22}, "ground_state": {"method": "r²SCAN", "program": "dft", "energy_above_hull_meV_per_atom": 64, "magnetic_order": "none"}, "notes_on_the_results": {"notes": ["The free electrons' plasma energy is 4.22 eV (4.6 across c and 3.2 along c). The plasmon is given for light polarised across c, where the crystal conducts best. That polarisation's ε₁ first rises through zero at 1.39 eV, but with an ε₂ of 15 that is too damped to count as a plasmon. The lowest zero that is sharp, or has little loss, is the plasmon at 14.58 eV.", "Up to 8 eV, the mean ε₂ of the transitions between bands has a local peak of 22 at 2.8 eV. For light polarised across c, the ε₂ of the transitions between bands is already over 1 at 0.3 eV, the lowest energy that is looked at, so no onset is given. A clear window, in which it stays under 1 just above the plasmon, is looked for only where the plasmon lies under 5 eV.", "At 633 nm, depending on the polarisation, it reflects 45% across c and 52% along c, a contrast of 8 points by the unrounded values.", "The absorption of a small sphere of it in water has no strong, clear peak between 0.5 and 5 eV, but rises to 57 μm² per μm³ by 5 eV. The sphere's plasmon needs ε₁ near −3.5 and a small ε₂.", "From 0.73 eV to 1.39 eV, ε₁ is negative for one polarisation and positive for another, and that is the widest of several such stretches. But to count as hyperbolic it has to be larger in size than ε₂ in both, and no such range is 0.05 eV wide. Within that stretch it comes nearest at 1.25 eV, where ε is −2.9 + 15i across c and 3.6 + 20i along c."]}, "run_times": {"this_property": ["r²SCAN single point with independent-particle optics (5 atoms, 576 k-points, 56 bands, k·p interpolation between the k-points): 31 s on 4 vCPUs (Intel Xeon)."]}}